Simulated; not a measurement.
{"series": "Capture at the levels of C_N–Sc_Al in wurtzite AlN", "what_changes": "the charge", "about": "These values are gathered from the members' own records, and the series may have further members that aren't given here. A pair of members is compared in the methods that have both. The methods disagree on it if two put it in opposite orders, each by more than any stated margin, and it's otherwise too close to tell if one is within that margin. Signs are counted likewise. A percentage is null where the mean size is within the margin. Agreement between methods doesn't show that they're right.", "quantities": [{"quantity": "the level above the valence band, in eV", "methods_and_checks": ["DFT, in supercells of 120 to 224 sites, with the screened hybrid HSE06, r²SCAN with 1/ε∞ of exact exchange (DD-r²SCAN), the middle-range hybrid HISS and plain r²SCAN. Each has its own band edges and its own curves, along the line between the two charges' minima. A small v is a vacancy. HSE06's levels passed their lab check, missing 55 measured ones, mostly in Si, Ge and GaN, by 0.13 eV on average (10% of the gap), while HISS's and r²SCAN's failed it. HSE06's differences within a host missed by 0.14 eV, nearly their own mean size, its only three in oxides were about 0.4 eV too shallow, and no gate oxide or silicon nitride was checked."], "members": [{"member": "(+3/+2)", "note": "+2 is never the stable charge. Its own record has further notes. In C_N–Sc_Al(+3), C has left its site. It's outside the gap in r²SCAN.", "HSE06": 0.59, "DD-r²SCAN": 0.95, "HISS": 0.99, "r²SCAN": -0.06}, {"member": "(+2/+1)", "note": "+2 is never the stable charge. Its own record has further notes. It's outside the gap in r²SCAN.", "HSE06": 0.4, "DD-r²SCAN": 0.7, "r²SCAN": -0.44}, {"member": "(+1/0)", "note": "Its own record has further notes. It's outside the gap in r²SCAN.", "HSE06": 0.44, "DD-r²SCAN": 0.91, "HISS": 0.84, "r²SCAN": -0.01}, {"member": "(0/-1)", "note": "Its own record has further notes.", "HSE06": 2.16, "DD-r²SCAN": 2.75, "HISS": 2.7, "r²SCAN": 1.69}]}, {"quantity": "the mean of the two charges' relaxation energies, in eV", "methods_and_checks": ["DFT, in supercells of 120 to 224 sites, with the screened hybrid HSE06, r²SCAN with 1/ε∞ of exact exchange (DD-r²SCAN), the middle-range hybrid HISS and plain r²SCAN. Each has its own band edges and its own curves, along the line between the two charges' minima. A small v is a vacancy. These missed their lab check: 20 in HSE06, mostly in GaN, were too large by 0.17 eV on average (53% of their mean), as an offset and not a factor, though changes within a host were good to 28%."], "members": [{"member": "(+3/+2)", "note": "+2 is never the stable charge. Its own record has further notes. In C_N–Sc_Al(+3), C has left its site.", "HSE06": 1.15, "DD-r²SCAN": 1.24, "HISS": 1.3, "r²SCAN": 1.02}, {"member": "(+2/+1)", "note": "+2 is never the stable charge. Its own record has further notes. HSE06's, DD-r²SCAN's, HISS's and r²SCAN's rest on an extended curve.", "HISS": 3.0}, {"member": "(+1/0)", "note": "Its own record has further notes. r²SCAN's rests on an extended curve.", "HSE06": 0.73, "DD-r²SCAN": 0.81, "r²SCAN": 0.59}, {"member": "(0/-1)", "note": "Its own record has further notes.", "HSE06": 0.72, "DD-r²SCAN": 0.75, "HISS": 0.77, "r²SCAN": 0.7}]}, {"quantity": "the classical barrier to capturing a hole, in eV, where the level is in the gap and the curves give one under 2.5", "methods_and_checks": ["DFT, in supercells of 120 to 224 sites, with the screened hybrid HSE06, r²SCAN with 1/ε∞ of exact exchange (DD-r²SCAN), the middle-range hybrid HISS and plain r²SCAN. Each has its own band edges and its own curves, along the line between the two charges' minima. A small v is a vacancy. These missed their lab check: half of 16 in HSE06 were 0.12 to 2.3 eV where the measured activation energy is under 0.09, so a high one doesn't show that the real capture is slow."], "members": [{"member": "(+3/+2)", "note": "+2 is never the stable charge. Its own record has further notes. In C_N–Sc_Al(+3), C has left its site.", "HSE06": 0.08, "DD-r²SCAN": 0.02, "HISS": 0.03}, {"member": "(+2/+1)", "note": "+2 is never the stable charge. Its own record has further notes. DD-r²SCAN's rests on an extended curve."}, {"member": "(+1/0)", "note": "Its own record has further notes. DD-r²SCAN's rests on an extended curve.", "HSE06": 0.02, "DD-r²SCAN": 0.01, "HISS": 0.0}, {"member": "(0/-1)", "note": "Its own record has further notes. r²SCAN's rests on an extended curve."}]}]}